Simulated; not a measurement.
{"material": "amorphous Ba₄₅Zn₃₂Si₂₃ oxide", "family": "optical oxide films and glasses", "design": {"base": "Ba", "second": "Si", "second_percent": 23, "third": "Zn", "third_percent": 32, "fourth": null, "fourth_percent": 0}, "nominal_atomic_percent": {"Ba": 20.18, "O": 55.16, "Si": 10.31, "Zn": 14.35}, "method": "One cell of this glass, which learned potentials quenched from the melt and DFT then relaxed. One cell's values scatter about the glass's. Springs kept the hot anions from pairing. So fast a quench leaves more disorder than a real glass has, and the composition may really crystallise or unmix. VASP then calculated the cells in r²SCAN+rVV10 at one k-point, without spin. A cell counts as relaxed if no force is over 0.15 eV/Å. A learned potential proposes how the ions follow a strain or a field, and directions in which it slides are pinned. That can leave one cell's modulus a fifth too high. The moduli are Voigt's averages, an upper bound. Neighbours are counted within 1.32 times the cation's usual distance to its three nearest anions, and their means are over the cations. The mean bond length averages each kind of bond's median. The formation energy is from the elements' crystals and molecules, whose runs had their own cutoff and k-meshes, with no correction. The electrons' responses are plain r²SCAN's. The spectrum is of independent electrons on a finer mesh, with the empty bands raised by HSE06's shift. Tauc's line is fitted where α is 30,000 to 200,000 per cm, and no gap is given where it ends well below the cells' lowest transitions. The index is at 633 nm, from ε∞ in a finite field, with that spectrum's dispersion.", "check_against_measurements": {"summary": "Against measurements on dense films and bulk glasses of oxides and oxynitrides, this method's mean error, and its root-mean-square error in a change, were: density 1% low and 5% (45 cases); Young's modulus 18% low and 21% (29 cases); index 1% high and 3% (34 cases); dielectric constant κ 3% low and 37% (76 cases); Tauc gap 13% low and 23% (31 cases, and 1 with no value). Over amorphous materials of all sorts, they were 1% high and 2% for 50 bond lengths, and 1% high and 13% for 53 coordination numbers. No formation energy or thermal conductivity was compared.", "properties": {"density": {"bar": "met", "least_change_taken_as_resolved": "12%"}, "Young's modulus": {"bar": "missed, with an error in a change of 21% (23% among films), against a bar of 11% and 64% for predicting no change", "least_change_taken_as_resolved": "26%"}, "refractive index": {"bar": "missed, with an error in a change of 4.1% among films, against a bar of 3.5% and 19% for predicting no change", "least_change_taken_as_resolved": "7%"}, "dielectric constant κ": {"bar": "missed, with an error in a change of 37% (45% among films), against a bar of 15% and 90% for predicting no change", "least_change_taken_as_resolved": "57%"}, "Tauc gap": {"bar": "missed, with an error in a change of 23%, against a bar of 9% and 39% for predicting no change", "least_change_taken_as_resolved": "26%"}, "mean bond length": {"bar": "missed, with an error in a change of 2.7% among films, against a bar of 2% and 22% for predicting no change", "least_change_taken_as_resolved": "4%"}, "mean coordination number": {"bar": "missed, with an error in a change of 13% (15% among films), against a bar of 10% and 69% for predicting no change", "least_change_taken_as_resolved": "17%"}}}, "atoms_in_the_cell": {"Ba": 19, "O": 53, "Si": 10, "Zn": 14}, "density_g_per_cm3": 4.923, "youngs_modulus_gpa": 46.585, "mean_coordination": 5.233, "mean_bond_length_angstrom": 2.375, "formation_energy_ev_per_atom": -2.668, "static_dielectric_constant": 13.315, "refractive_index": 1.814, "tauc_gap_ev": 3.586, "bulk_modulus_gpa": 48.907, "shear_modulus_gpa": 17.366, "electronic_dielectric_constant": 3.203, "hse06_gap_between_levels_at_gamma_ev": 4.004, "failures": [], "structure_from_the_learned_potential": {"cubic_cell_side_angstrom": 11.688, "positions_angstrom": {"Ba": [[10.356, 5.958, 8.338], [11.535, 9.722, 2.107], [1.117, 3.288, 10.905], [9.493, 7.089, 4.055], [1.825, 4.035, 6.265], [6.896, 5.072, 6.592], [6.349, 8.951, 5.663], [7.002, 0.618, 0.916], [5.177, 8.713, 10.578], [4.76, 1.646, 9.417], [8.814, 4.372, 0.931], [2.541, 0.882, 1.664], [2.283, 9.368, 4.864], [8.757, 8.225, 11.249], [5.062, 0.862, 4.611], [1.282, 5.012, 2.91], [9.059, 11.54, 4.58], [5.315, 6.303, 2.747], [11.008, 10.93, 8.084]], "O": [[7.555, 9.636, 8.779], [4.899, 1.696, 2.096], [3.574, 8.738, 7.248], [10.382, 5.803, 10.961], [0.004, 8.456, 4.373], [2.69, 1.229, 10.815], [10.752, 2.081, 5.061], [8.08, 0.461, 7.949], [3.211, 1.722, 6.341], [5.476, 6.654, 5.349], [1.474, 2.601, 3.834], [7.946, 7.356, 7.333], [3.902, 7.604, 0.966], [8.956, 9.648, 6.474], [3.942, 10.629, 9.151], [11.368, 5.328, 5.277], [11.43, 0.736, 2.925], [4.933, 10.907, 6.612], [11.201, 2.996, 1.455], [3.876, 4.195, 1.819], [8.681, 2.158, 11.167], [2.317, 10.996, 7.082], [11.413, 8.079, 0.145], [6.461, 3.791, 2.506], [2.112, 10.117, 0.391], [0.894, 7.081, 7.501], [7.375, 1.882, 5.301], [10.903, 1.499, 9.734], [2.523, 7.505, 9.986], [7.107, 8.102, 3.257], [1.093, 9.929, 9.399], [9.089, 11.313, 10.224], [0.793, 1.492, 7.443], [3.461, 5.487, 7.53], [8.987, 1.802, 2.505], [6.464, 11.601, 10.131], [2.425, 6.614, 4.761], [3.131, 4.834, 10.309], [9.052, 9.626, 2.355], [1.131, 5.803, 0.475], [6.906, 10.758, 3.407], [1.122, 0.351, 5.118], [10.599, 6.258, 1.865], [9.89, 8.531, 8.777], [8.538, 4.646, 4.485], [6.091, 4.087, 8.909], [7.046, 6.243, 11.386], [6.773, 9.555, 0.958], [10.464, 0.573, 0.559], [9.512, 3.437, 7.325], [0.616, 4.275, 8.589], [5.72, 3.128, 0.052], [3.4, 10.487, 2.997]], "Si": [[1.923, 0.811, 6.543], [9.769, 1.068, 10.79], [8.646, 8.747, 7.788], [10.466, 1.639, 1.843], [5.164, 3.24, 1.609], [0.355, 1.564, 4.266], [7.721, 11.247, 9.226], [7.406, 9.488, 2.467], [3.798, 10.341, 7.576], [11.329, 6.453, 0.417]], "Zn": [[8.286, 2.047, 6.969], [1.875, 8.47, 8.35], [1.311, 8.713, 10.947], [2.273, 11.181, 10.275], [3.769, 6.722, 6.119], [7.767, 3.049, 3.788], [11.13, 2.729, 8.194], [4.433, 4.871, 8.983], [6.332, 4.679, 10.732], [10.083, 3.914, 5.396], [2.964, 6.301, 11.567], [3.392, 9.263, 1.631], [1.934, 5.841, 8.853], [0.627, 7.001, 5.556]]}}, "structure_relaxed_by_dft": {"cubic_cell_side_angstrom": 11.622, "positions_angstrom": {"Ba": [[10.283, 5.91, 8.317], [11.458, 9.669, 2.091], [1.106, 3.255, 10.877], [9.413, 7.108, 4.099], [1.816, 4.035, 6.238], [6.858, 4.998, 6.497], [6.288, 8.895, 5.607], [6.911, 0.629, 0.854], [5.157, 8.513, 10.506], [4.693, 1.674, 9.298], [8.735, 4.38, 1.008], [2.469, 0.866, 1.669], [2.284, 9.336, 4.846], [8.72, 8.243, 11.181], [5.014, 0.814, 4.525], [1.231, 5.003, 2.905], [8.966, 11.488, 4.611], [5.298, 6.269, 2.718], [10.984, 10.84, 8.037]], "O": [[7.502, 9.575, 8.692], [4.804, 1.688, 2.039], [3.603, 8.682, 7.195], [10.261, 5.767, 10.925], [11.621, 8.454, 4.376], [2.692, 1.223, 10.781], [10.682, 2.06, 5.082], [8.164, 0.405, 7.83], [3.236, 1.74, 6.312], [5.446, 6.601, 5.283], [1.462, 2.593, 3.825], [7.883, 7.265, 7.292], [3.852, 7.535, 0.994], [8.897, 9.518, 6.368], [3.949, 10.517, 9.147], [11.304, 5.304, 5.242], [11.335, 0.725, 2.94], [4.979, 10.882, 6.628], [11.109, 2.997, 1.492], [3.783, 4.201, 1.732], [8.643, 2.175, 11.108], [2.357, 10.943, 7.064], [11.347, 8.044, 0.111], [6.352, 3.771, 2.492], [2.118, 10.052, 0.439], [0.9, 7.035, 7.479], [7.29, 1.9, 5.296], [10.854, 1.474, 9.673], [2.566, 7.419, 9.943], [7.067, 8.061, 3.215], [1.111, 9.845, 9.376], [9.025, 11.238, 10.177], [0.818, 1.496, 7.421], [3.462, 5.465, 7.495], [8.89, 1.774, 2.498], [6.433, 0.0, 9.982], [2.405, 6.614, 4.721], [3.162, 4.74, 10.252], [8.978, 9.596, 2.271], [1.097, 5.755, 0.45], [6.843, 10.706, 3.385], [1.139, 0.34, 5.104], [10.527, 6.277, 1.883], [9.835, 8.477, 8.711], [8.501, 4.625, 4.357], [6.118, 4.033, 8.815], [6.932, 6.275, 11.293], [6.665, 9.512, 0.929], [10.412, 0.566, 0.564], [9.453, 3.461, 7.287], [0.624, 4.246, 8.563], [5.682, 3.115, 0.026], [3.469, 10.466, 3.024]], "Si": [[1.95, 0.82, 6.52], [9.713, 1.061, 10.731], [8.585, 8.667, 7.717], [10.377, 1.625, 1.853], [5.073, 3.229, 1.559], [0.347, 1.55, 4.268], [7.693, 11.186, 9.124], [7.337, 9.453, 2.422], [3.834, 10.28, 7.564], [11.236, 6.428, 0.418]], "Zn": [[8.232, 2.063, 6.958], [1.906, 8.412, 8.315], [1.372, 8.627, 10.922], [2.304, 11.095, 10.25], [3.748, 6.703, 6.086], [7.679, 3.009, 3.745], [11.058, 2.71, 8.143], [4.471, 4.867, 8.924], [6.315, 4.653, 10.651], [10.006, 3.904, 5.343], [2.976, 6.164, 11.558], [3.433, 9.228, 1.652], [1.936, 5.789, 8.842], [0.609, 6.981, 5.546]]}}, "run_times": ["melt and quench on the learned potential PET-MAD-S 1.6 (with VASP's single points, to correct its pressure), 6 runs (96 to 101 atoms): 4,495 to 7,873 s each on 4 vCPUs (AMD EPYC, Intel Xeon).", "r²SCAN+rVV10 relaxation in VASP, 6 runs (96 to 101 atoms): 776 to 3,517 s each on 16 vCPUs (AMD EPYC, Intel Xeon).", "r²SCAN response to a field in VASP, 4 runs (96 to 98 atoms): 948 to 2,574 s each on 16 vCPUs (AMD EPYC, Intel Xeon).", "r²SCAN+rVV10 force constants in VASP, 4 runs (96 to 98 atoms): 1,524 to 2,296 s each on 16 vCPUs (AMD EPYC).", "r²SCAN+rVV10 elastic constants in VASP, 6 runs (96 to 101 atoms): 2,108 to 4,054 s each on 16 vCPUs (AMD EPYC, Intel Xeon).", "HSE06 levels in VASP, 4 runs (96 to 98 atoms): 349 to 798 s each on 16 vCPUs (AMD EPYC, Intel Xeon).", "r²SCAN optical spectrum in VASP, 4 runs (96 to 98 atoms): 756 to 1,211 s each on 16 vCPUs (AMD EPYC, Intel Xeon)."]}